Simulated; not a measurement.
{"formula": "BaTe3", "space_group": "P-42_1m", "property": "Seebeck coefficient against doping and temperature", "of": {"carriers": "electrons"}, "method": {"name": "Boltzmann equation at a constant relaxation time, on HSE06's bands with spin–orbit coupling, as our own script fitted them to its levels and r²SCAN's", "program": "The DFT code and BoltzTraP2 26.3.1"}, "notes": ["BoltzTraP2 interpolated the bands from 297 k-points that symmetry leaves distinct, and misses further points near the edges by about 2 meV.", "Each mass is that of one parabolic band with as many electrons and the same conductivity or Seebeck coefficient.", "The values without an axis are for grains of all orientations side by side.", "While one sign of carrier conducts, the coefficient depends on how the relaxation time changes with energy, and not on its length. The second set of values has scattering in proportion to the density of states, which in doped crystals missed measurements by more, nearly always falling short, and sometimes had the wrong sign.", "Doping only moves the Fermi level in the static crystal's bands, which is crude at 10²¹ per cm³. Phonon drag and polarons are left out, and whether the crystal can be so doped or so heated isn't calculated.", "The remaining notes are on the crystal's structure and ground state.", "Without spin–orbit coupling, a narrow gap in r²SCAN+rVV10 of a compound of Sb, Te, Hg or Tl can be too wide as well as too narrow."], "caution": "Some of these results are doubtful; see the notes after them.", "values": {"net_doping_per_cm3": [1e+18, 1e+19, 1e+20, 1e+21], "seebeck_coefficient_microvolt_per_K": {"300 K": [-475, -279, -109, -54], "600 K": [-588, -392, -213, -90], "900 K": [-661, -467, -278, -120]}, "seebeck_coefficient_with_scattering_by_density_of_states_microvolt_per_K": {"300 K": [-433, -238, -59, -51], "600 K": [-512, -314, -126, -60], "900 K": [-574, -378, -188, -75]}, "seebeck_coefficient_by_axis_microvolt_per_K": {"a": {"300 K": [-476, -279, -102, -47], "600 K": [-576, -379, -197, -77], "900 K": [-642, -448, -259, -104]}, "c": {"300 K": [-472, -279, -134, -65], "600 K": [-628, -432, -257, -111], "900 K": [-706, -512, -320, -145]}}, "conductivity_over_relaxation_time_1e18_per_ohm_m_s": {"300 K": [0.044, 0.44, 4.0, 27], "600 K": [0.037, 0.37, 3.5, 27], "900 K": [0.032, 0.32, 3.1, 26]}, "conductivity_over_relaxation_time_by_axis_1e18_per_ohm_m_s": {"a": {"300 K": [0.052, 0.52, 4.7, 26], "600 K": [0.042, 0.42, 3.8, 25], "900 K": [0.034, 0.33, 3.1, 23]}, "c": {"300 K": [0.028, 0.27, 2.5, 31], "600 K": [0.027, 0.27, 2.8, 31], "900 K": [0.029, 0.29, 2.9, 32]}}, "undoped_seebeck_coefficient_microvolt_per_K": {"900 K": -274}, "undoped_seebeck_coefficient_with_scattering_by_density_of_states_microvolt_per_K": {"900 K": -691}, "undoped_seebeck_coefficient_by_axis_microvolt_per_K": {"a": {"900 K": -226}, "c": {"900 K": -396}}, "undoped_conductivity_over_relaxation_time_1e18_per_ohm_m_s": {"900 K": 0.0029}, "undoped_conductivity_over_relaxation_time_by_axis_1e18_per_ohm_m_s": {"a": {"900 K": 0.0031}, "c": {"900 K": 0.0025}}, "undoped_carriers_of_each_sign_per_cm3": {"900 K": 6.1e+16}, "fermi_level_above_the_conduction_band_bottom_eV": {"300 K": [-0.08, -0.02, 0.07, 0.25], "600 K": [-0.22, -0.1, 0.03, 0.24], "900 K": [-0.4, -0.22, -0.03, 0.23]}, "conductivity_mass_in_electron_masses": {"300 K": [0.64, 0.64, 0.7, 1.0], "600 K": [0.76, 0.76, 0.82, 1.0], "900 K": [0.88, 0.88, 0.91, 1.1]}, "seebeck_mass_in_electron_masses": {"300 K": [0.87, 0.86, 0.86, 1.8], "600 K": [1.0, 1.1, 1.2, 1.6], "900 K": [1.3, 1.3, 1.3, 1.5]}, "highest_power_factor_over_relaxation_time_1e10_W_per_m_K2_s": {"300 K": 9.7, "600 K": 24, "900 K": 39}, "doping_at_that_power_factor_per_cm3": {"300 K": 7e+20, "600 K": 6e+20, "900 K": 7e+20}, "seebeck_coefficient_at_that_power_factor_microvolt_per_K": {"300 K": -72, "600 K": -116, "900 K": -143}, "with_a_coefficient_of_at_least_100_microvolt_per_K": {"highest_power_factor_over_relaxation_time_1e10_W_per_m_K2_s": {"300 K": 4.9}, "doping_at_that_power_factor_per_cm3": {"300 K": 5e+19}, "seebeck_coefficient_at_that_power_factor_microvolt_per_K": {"300 K": -149}}, "gap_of_these_bands_eV": 1.38}, "structure": {"cell": {"a": 7.967, "c": 4.415}, "sites": [["Ba", "2a", 0, 0, 0], ["Te", "2c", 0, 0.5, 0.1175], ["Te", "4e", 0.2001, 0.7001, 0.4961]], "relaxed_in": "r²SCAN+rVV10", "starting_structure": "a calculated one from the Materials Project"}, "ground_state": {"method": "r²SCAN+rVV10", "program": "dft", "energy_above_hull_meV_per_atom": 0, "magnetic_order": "none"}, "notes_on_the_results": {"notes": ["The bands are r²SCAN's, corrected by a fit to HSE06's own levels at 37 k-points. Near the edges the fit misses a point that is left out of it by about 8 meV, on average.", "The bands have a gap of 1.38 eV, against a gap of 1.00 eV in r²SCAN with spin–orbit coupling.", "Within 0.3 eV of their bottom, the conduction bands have minima at a point near k = (0.02, 0.02, 0.1) (2 valleys), at a point near k = (0.38, 0.38, 0) (4 valleys, with one spin, 0.15 eV higher), at a point near k = (0.5, 0.33, 0) (4 valleys, with one spin, 0.18 eV higher) and at M (one valley, with one spin, 0.28 eV higher). Here k is in the reciprocal axes of the conventional cell. Valleys with a barrier of under 15 meV between them count as one. Where the coupling parts the spins, a valley that is named for a point may lie beside it.", "The undoped values hang on the gap, and the coefficient above all on the assumption that electrons and holes have the same relaxation time. At 900 K they hold only for a perfect crystal, since a real one's defects can outnumber so few carriers. At 300 and 600 K the gap is too wide for the sums to give them.", "The highest power factor is sought among the dopings of 10¹⁷ to 10²¹ per cm³ that give the coefficient the carriers' own sign, and leave the Fermi level within 0.5 eV of the gap. At 300 K its coefficient is under 100 μV/K in size, so the carriers' own conduction of heat would leave a poor thermoelectric."], "on_the_method": {"known_error": "In our only tests with gaps over 1 eV in r²SCAN, on three oxides and TiCoSb, whose gaps reach 2.2 eV, it fell short of all 14 measured coefficients, typically by a third."}}, "run_times": {"this_property": ["r²SCAN single point, 2 runs (8 atoms): 7 s (45 k-points) and 15 s (160 k-points) on 4 vCPUs (AMD EPYC).", "r²SCAN single point with band energies, 4 runs (8 atoms, 45 k-points): from 9 s (bands at 13 k-points) to 17 s (bands at 41 k-points) on 4 vCPUs (AMD EPYC), summing to 56 s.", "r²SCAN+SOC single point with band energies, 4 runs (8 atoms, 45 k-points): from 25 s (bands at 27 k-points) to 70 s (bands at 122 k-points) on 16 vCPUs (AMD EPYC), summing to 3.3 min.", "r²SCAN+SOC single point with band energies, 3 runs (8 atoms, 45 k-points): from 23 s (bands at 7 k-points) to 26 s (bands at 4 k-points) on 4 vCPUs (AMD EPYC), summing to 72 s.", "Gaussian-process model of a hybrid's correction to the bands, 3 runs: 1 to 3 s each on 4 vCPUs (Intel Xeon), summing to 6 s.", "HSE06+SOC single point with band energies, 2 runs (8 atoms, 16 k-points, light settings): 5.4 min (bands at 12 k-points) and 6.1 min (bands at 18 k-points) on 16 vCPUs (AMD EPYC).", "BoltzTraP2, band interpolation and Boltzmann transport (8 atoms, 22 bands, 297 irreducible k-points): 9 s on 4 vCPUs (Intel Xeon).", "BoltzTraP2, band interpolation and search for valleys (8 atoms, 22 bands, 297 irreducible k-points): 7 s on 4 vCPUs (Intel Xeon).", "Together these used 4.1 vCPU-hours."]}}